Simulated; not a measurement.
{"material": "amorphous Si₈₄Zr₁₆ oxynitride with 29% N", "nominal_atomic_percent": {"N": 18.44, "O": 45.15, "Si": 30.58, "Zr": 5.83}, "how_its_cells_were_made": "The learned potential PET-MAD-S 1.6 cooled 6 melts of about 98 atoms (starting temperature 4000 to 4300 K) at 88 to 95 K/ps, with its pressure corrected to DFT's, to 45% of their starting temperature, and then to 300 K in a few ps. VASP, in r²SCAN+rVV10 without spin, then relaxed each glass's atoms and volume at 0 K. Springs kept the hot anions from pairing. So fast a quench leaves more disorder than a real glass has, and the composition may really crystallise or unmix.", "cell": "Number 2 of 6. One cell's values scatter about the glass's.", "atoms_in_the_cell": {"N": 18, "O": 45, "Si": 30, "Zr": 6}, "structure": {"method": "A learned potential's quench, last relaxed in r²SCAN+rVV10 by our DFT code.", "cubic_cell_side_angstrom": 10.623, "positions_angstrom": {"N": [[6.06, 4.54, 7.55], [7.77, 7.32, 4.28], [6.89, 6.25, 1.94], [9.92, 1.28, 2.59], [8.49, 9.6, 9.95], [9.81, 7.17, 9.08], [8.24, 8.88, 2.18], [3.39, 1.31, 4.54], [10.33, 3.01, 8.06], [2.73, 9.33, 0.08], [5.92, 4.26, 10.24], [0.63, 4.69, 5.79], [0.58, 0.26, 0.73], [9.14, 0.47, 7.6], [1.95, 7.56, 2.26], [3.27, 9.61, 3.86], [1.87, 6.78, 10.02], [6.13, 8.51, 0.44]], "O": [[1.0, 5.13, 3.15], [10.61, 4.76, 10.24], [8.31, 4.3, 9.19], [9.7, 6.57, 2.28], [1.51, 2.86, 4.25], [0.38, 7.41, 4.33], [7.71, 1.47, 3.83], [9.56, 3.57, 3.89], [3.66, 3.57, 0.49], [8.53, 8.85, 7.27], [4.85, 7.95, 2.9], [3.68, 5.05, 8.81], [4.49, 7.5, 9.18], [5.66, 0.21, 3.11], [1.7, 10.41, 6.38], [6.43, 9.1, 8.44], [2.21, 2.84, 7.25], [4.25, 2.51, 8.82], [6.85, 4.71, 5.1], [5.81, 2.26, 6.0], [2.98, 6.83, 7.32], [6.2, 2.76, 2.18], [3.59, 3.52, 2.92], [0.11, 8.36, 0.67], [9.64, 2.48, 0.11], [2.16, 0.99, 9.15], [0.82, 10.32, 4.14], [1.04, 5.36, 8.03], [3.74, 4.14, 5.41], [9.03, 9.85, 4.62], [6.91, 6.59, 9.18], [6.13, 10.23, 5.77], [9.94, 1.62, 5.5], [6.71, 0.79, 8.04], [0.5, 9.58, 9.03], [7.24, 0.49, 1.18], [4.46, 6.22, 1.09], [0.03, 7.87, 6.73], [4.08, 0.69, 7.19], [3.06, 6.95, 4.69], [3.55, 1.16, 1.84], [8.43, 6.24, 6.69], [8.18, 3.04, 6.61], [1.37, 2.76, 1.41], [5.86, 6.92, 6.03]], "Si": [[0.44, 4.07, 4.24], [5.67, 0.81, 6.78], [0.59, 6.67, 2.92], [1.86, 8.05, 0.6], [0.93, 3.87, 7.26], [3.27, 7.96, 3.41], [3.19, 6.63, 8.97], [9.69, 3.59, 9.57], [0.07, 1.78, 1.16], [7.5, 9.53, 0.76], [2.26, 10.61, 4.87], [3.11, 1.67, 8.05], [4.03, 0.39, 3.23], [7.8, 10.11, 8.31], [1.61, 10.36, 10.06], [2.96, 2.67, 1.64], [7.27, 6.28, 5.49], [8.2, 7.15, 2.63], [6.01, 7.94, 9.44], [6.75, 1.32, 2.48], [9.28, 1.96, 3.98], [0.46, 6.06, 9.42], [6.85, 4.96, 9.02], [5.56, 7.32, 1.56], [3.12, 3.0, 4.43], [9.98, 8.75, 9.85], [6.71, 3.57, 6.32], [4.41, 3.83, 9.68], [9.24, 7.4, 7.48], [9.32, 2.02, 7.05]], "Zr": [[10.36, 9.9, 2.45], [7.19, 9.37, 4.34], [5.62, 4.6, 1.6], [1.38, 6.63, 5.89], [4.52, 5.6, 6.56], [10.28, 10.0, 6.24]]}}, "density": {"method": "The volume that VASP's r²SCAN+rVV10 gave after the learned potential's quench.", "known_error": "It was 4% from the measured density (root mean square) in 45 oxide glasses and dense films.", "g_per_cm3": 3.27}, "thermal_conductivity": {"method": "Calculated by the harmonic theory of Allen and Feldman, in r²SCAN+rVV10 without spin, by our plane-wave PAW DFT code. That relaxed the cell's atoms again at its volume, to 0.003 eV/Å, and found its force constants by perturbation theory, at 500 eV and Γ. They were interpolated to 4×4×4 wavevectors, with the long-ranged forces of the Born charges. A mode's diffusivity sums its couplings to the others by the heat flux, and we gave that sum's delta function a Gaussian's standard deviation of 1.6 meV, which is four spacings of the lower half of the modes. The modes have Bose–Einstein statistics, and the structure is frozen at every temperature. Anharmonicity, the long free paths of sound waves, any electrons' heat and a film's interfaces are left out.", "known_error": "It usually reads low, and it failed its check on films. For about 55 bulk oxide glasses at room temperature, it gave a median 0.8 of the measured value, and 0.65 to 1.1 for eight in ten. About a quarter of those were measured as diffusivities, which we multiplied by our own heat capacities. For 19 oxide and nitride films the median was 0.8 too, but that range was 0.5 to 1.6, and it predicted the changes between one laboratory's films no better than assuming none. In–Zn and In–Ga–Zn oxides read 0.45 to 0.75, and no oxide of Hf or Zr could be checked. Other temperatures are nearly unchecked, and the cold values can be much lower still, as Si₃N₄'s was at 100 K.", "at_300_k_w_per_m_k": 0.976, "along_x_y_and_z_at_300_k_w_per_m_k": [0.969, 1.06, 0.904], "by_temperature_w_per_m_k": {"100 K": 0.418, "150 K": 0.623, "200 K": 0.775, "250 K": 0.889, "300 K": 0.976, "400 K": 1.1, "500 K": 1.17, "600 K": 1.22}}, "dielectric_response": {"method": "Perturbation theory in r²SCAN+rVV10 by our DFT code, on a shifted 2×2×2 mesh, with the ions' part from the harmonic modes at Γ. One soft mode can dominate that part in a cell.", "known_error": "These weren't themselves checked against measurements. In 356 oxide cells both constants were a median 2% above those of a method in VASP, whose static constant erred by about 25% against measured oxides. That one was 1.6 to 1.8 times too high for five of nine films with much La or Zr, and only 0.4 to 0.6 of the four highest measured constants, those of Nb₂O₅, SrTa₂O₆, LaLuO₃ and a bismuth borate.", "electronic_dielectric_constant": 3.27, "static_dielectric_constant": 7.82, "mean_born_charges_e": {"N": -2.23, "O": -1.94, "Si": 3.36, "Zr": 4.46}}, "run_times": ["r²SCAN+rVV10 relaxation, perturbation theory with a field and Allen–Feldman sums in our DFT code (99 atoms): 364 s on 16 vCPUs (AMD EPYC)."]}